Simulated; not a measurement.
{"formula": "FeCo5Ga6", "space_group": "Immm", "property": "altermagnetism and spin splitting", "method": {"name": "r²SCAN", "program": "dft", "known_error": "Its classing of a given order agreed with a second analysis for all 137 antiferromagnets in our tests, so it is as sure as the calculated order and structure."}, "notes": ["The remaining notes are on the crystal's structure and ground state.", "r²SCAN puts the magnetic metals Cr, Fe and Co too low in energy beside many of their compounds, so one that has been made can seem unstable, most of all where that element is among its competing phases.", "r²SCAN can give a metal moments that are too large, or that the real one lacks, and can choose the wrong order."], "values": {"is_altermagnet": false, "largest_spin_moment_within_a_sphere_μB": 1.65}, "structure": {"cell": {"a": 3.999, "b": 5.881, "c": 12.001}, "sites": [["Fe", "2a", 0, 0, 0], ["Co", "2d", 0.5, 0, 0.5], ["Co", "4i", 0, 0, 0.3329], ["Co", "4j", 0.5, 0, 0.1689], ["Ga", "4h", 0, 0.2492, 0.5], ["Ga", "8l", 0, 0.2504, 0.1661]], "relaxed_in": "r²SCAN", "starting_structure": "a calculated one from the Alexandria database"}, "ground_state": {"method": "r²SCAN", "program": "dft", "energy_above_hull_meV_per_atom": 73, "magnetic_order": "antiferromagnetic"}, "notes_on_the_results": {"notes": ["In the calculated order, spins are opposed in all of the Co2–Co3 pairs at 2.81 Å and in all of the Co3–Fe pairs at 2.85 Å. An element's sites are numbered as they come in the structure. The real crystal's pattern can be another.", "It isn't an altermagnet, since a translation takes one spin's atoms to the other's, which makes the two spins' bands the same at every k-point. None of the orders that were searched is one."]}}